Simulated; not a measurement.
{"formula": "Rb6OCl3", "space_group": "R-3c", "property": "Bader charges", "method": {"name": "r²SCAN+rVV10, with Bader's analysis of the density", "program": "our DFT code", "known_error": "In our tests on over 100 crystals, our DFT code's and VASP's mean charges of an element differed by 0.01 e in the median, and by about 0.3 e at most, in perchlorates, where our DFT code's match a calculation with all the electrons."}, "notes": ["A Bader charge is not an oxidation state: in a salt it's usually smaller, and in an alloy it also counts how the atoms share the space.", "Our own script averages the atoms' charges, and gives any maximum of the density on a bond between two like atoms of a non-metal or metalloid to those atoms.", "The remaining notes are on the crystal's structure and ground state.", "r²SCAN+rVV10 can choose the wrong magnetic order, or give one to a crystal that really has none."], "caution": "The crystal's structure or ground state is in some doubt; see the notes after the results.", "values": {"mean_charges_e": {"Rb": 0.76, "O": -1.49, "Cl": -0.89}, "mean_basin_volumes_Å3": {"Rb": 31.6, "O": 19.3, "Cl": 40.3}, "electrons_outside_the_atoms_per_formula_unit": 0.42}, "structure": {"cell": {"a": 12.539, "c": 15.554}, "sites": [["Rb", "36f", 0.0301, 0.1877, 0.3996], ["O", "6b", 0, 0, 0], ["Cl", "18e", 0.3795, 0, 0.25]], "relaxed_in": "r²SCAN+rVV10", "starting_structure": "a calculated one from the Alexandria database"}, "ground_state": {"method": "r²SCAN+rVV10", "program": "our DFT code", "energy_above_hull_meV_per_atom": 18, "magnetic_order": "antiferromagnetic"}, "notes_on_the_results": {"notes": ["The density has maxima away from the nuclei, whose 0.42 electrons per formula unit belong to no atom.", "The basins leave out 7% of the cell, where the density is under 0.001 electrons per bohr³ or belongs to no atom.", "The remaining notes are on the crystal's structure and ground state.", "Each spin is spread over several atoms or lies between them. The spin density's absolute value adds up to 0.89 μB per formula unit, and the moments within atomic spheres, without their signs, to 0.06. The state that counts as parallel spins has a net moment of 0.99 μB per formula unit.", "In rougher runs, whose k-points may differ, another magnetic order lies only 1.3 meV per Rb above the one that is given, and has a gap in r²SCAN+rVV10 that is about 0.4 eV narrower."]}, "run_times": {"this_property": ["Our DFT code, r²SCAN+rVV10 single point with Bader charges (20 atoms, 128 k-points, spin-polarised): 5.5 min on 4 vCPUs (Intel Xeon)."]}}